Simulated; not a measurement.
{"formula": "CoGaSn2Te", "space_group": "P4/mmm", "property": "Bader charges", "method": {"name": "r²SCAN, with Bader's analysis of the density", "program": "our DFT code", "known_error": "In our tests on over 100 crystals, our DFT code's and VASP's mean charges of an element differed by 0.01 e in the median, and by about 0.3 e at most, in perchlorates, where our DFT code's match a calculation with all the electrons."}, "notes": ["A Bader charge is not an oxidation state: in a salt it's usually smaller, and in an alloy it also counts how the atoms share the space.", "Our own script averages the atoms' charges, and gives any maximum of the density on a bond between two like atoms of a non-metal or metalloid to those atoms.", "Electrons between the atoms, as in an electride, count as an atom's unless the density has a maximum there.", "The values leave out spin–orbit coupling."], "values": {"mean_charges_e": {"Co": -0.55, "Ga": 0.34, "Sn": 0.52, "Te": -0.84}, "mean_basin_volumes_Å3": {"Co": 14.7, "Ga": 18.5, "Sn": 22.9, "Te": 36.0}}, "structure": {"cell": {"a": 4.98, "c": 4.635}, "sites": [["Co", "1a", 0, 0, 0], ["Ga", "1b", 0, 0, 0.5], ["Sn", "2f", 0, 0.5, 0], ["Te", "1d", 0.5, 0.5, 0.5]], "relaxed_in": "r²SCAN", "starting_structure": "a calculated one from the Alexandria database"}, "ground_state": {"method": "r²SCAN", "program": "our DFT code", "energy_above_hull_meV_per_atom": 139, "magnetic_order": "none"}, "run_times": {"this_property": ["Our DFT code, r²SCAN single point with Bader charges (5 atoms, 768 k-points): 21 s on 4 vCPUs (AMD EPYC)."]}}